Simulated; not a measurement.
{"formula": "MgZnPdO4", "space_group": "Imma", "property": "effective masses", "method": {"name": "r²SCAN without spin–orbit coupling or phonons, as the bare bands' conductivity masses, averaged over each edge's carriers at 300 K", "program": "The DFT code and BoltzTraP2 26.3.1"}, "notes": ["A carrier's mass is the harmonic mean over directions.", "The distance to the next band is the least at one k-point, among the states within 0.1 eV of the edge.", "Coordinates of k are in the reciprocal axes of the conventional cell.", "The remaining notes are on the crystal's structure and ground state.", "The gap of an oxide of Zn, Cd, In or tetravalent Sn in r²SCAN is often half the real one."], "caution": "Some of these results are doubtful; see the notes after them.", "values": {"electron_mass_mₑ": 0.75, "electron_masses_by_direction_mₑ": {"along a": 0.69, "along b": 0.73, "along c": 0.86}, "electron_density_of_states_mass_mₑ": 1.7, "effective_density_of_conduction_states_at_300_K_per_cm3": 5.7e+19, "conduction_bottom_at": "zone-boundary point k = (0, 0, 1)", "distance_to_the_next_conduction_band_eV": 0.0, "hole_mass_mₑ": 2.2, "hole_masses_by_direction_mₑ": {"along a": 1.6, "along c": 1.9, "along b": 5.9}, "hole_density_of_states_mass_mₑ": 2.5, "effective_density_of_valence_states_at_300_K_per_cm3": 9.8e+19, "valence_top_at": "zone-boundary point k = (0, 0, 1)", "distance_to_the_next_valence_band_eV": 0.29}, "structure": {"cell": {"a": 5.909, "b": 6.044, "c": 8.466}, "sites": [["Mg", "4c", 0.25, 0.25, 0.25], ["Zn", "4e", 0, 0.25, 0.6468], ["Pd", "4a", 0, 0, 0], ["O", "8h", 0, 0.0209, 0.2368], ["O", "8i", 0.2274, 0.25, 0.0026]], "relaxed_in": "r²SCAN", "starting_structure": "a calculated one from the Alexandria database"}, "ground_state": {"method": "r²SCAN", "program": "dft", "energy_above_hull_meV_per_atom": 0, "magnetic_order": "none"}, "notes_on_the_results": {"notes": ["The gap of these bands, 1.06 eV, is well under HSE06's with spin–orbit coupling, 2.41, so their edges may be other states than the real ones, or have other shapes."], "on_the_method": {"known_error": "These bands' gap is far from HSE06's, which our tests don't cover, and a light band's mass can then be off by a factor of two or more."}}, "run_times": {"this_property": ["r²SCAN single point with band energies (14 atoms, 4×4×4 k-mesh, bands at 64 k-points): 12 s on 4 vCPUs (AMD EPYC).", "r²SCAN single point with band energies, 5 runs (14 atoms, 4×4×4 k-mesh): from 7 s (bands at 177 k-points) to 14 s (bands at 320 k-points) on 16 vCPUs (AMD EPYC), summing to 51 s.", "BoltzTraP2, band interpolation and Boltzmann transport (14 atoms, 5 bands, 733 irreducible k-points): 33 s on 4 vCPUs (AMD EPYC).", "Together these used 17 vCPU-minutes."]}}